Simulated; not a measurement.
{"formula": "BaSrNiGa", "space_group": "R3m", "property": "plasma frequency and Fermi velocity", "method": {"name": "r²SCAN+rVV10", "program": "The DFT code and BoltzTraP2 26.3.1", "known_error": "In our tests on 28 metals, its plasma frequencies missed the measured ones by 13% in the median and were mostly too high, most of all in the magnets Fe and FeSn, at 1.7 and 2.6 times the measured."}, "notes": ["BoltzTraP2 interpolated the bands from 438 irreducible k-points. The sums over the Fermi surface are at 300 K, without spin–orbit coupling. The plasma frequency is Drude's, unscreened. All electrons are taken to have one mean free path λ, which isn't calculated. Correlations that make electrons heavier are left out."], "structure": {"cell": {"a": 4.269, "c": 25.416}, "sites": [["Ba", "3a", 0, 0, 0], ["Sr", "3a", 0, 0, 0.1679], ["Ni", "3a", 0, 0, 0.4198], ["Ga", "3a", 0, 0, 0.7541]], "relaxed_in": "r²SCAN+rVV10", "starting_structure": "a calculated one from the Alexandria database"}, "values": {"plasma_frequency_eV": 3.1, "rms_fermi_velocity_1e5_m_per_s": 3.22, "resistivity_times_mean_free_path_1e-16_ohm_m2": 18.1, "lowest_plasma_frequency_eV": 1.61, "highest_plasma_frequency_eV": 3.62, "resistivity_times_mean_free_path_along_best_axis_1e-16_ohm_m2": 13.9, "resistivity_times_mean_free_path_along_worst_axis_1e-16_ohm_m2": 45.4}, "ground_state": {"method": "r²SCAN+rVV10", "program": "dft", "energy_above_hull_meV_per_atom": 61, "magnetic_order": "none"}, "notes_on_the_results": {"notes": ["The plasma frequency is 3.62 eV in the ab plane and 1.61 along c, with a root mean square of 3.10. On their own k-mesh, these sums have 1.19 states per eV and atom at the Fermi level.", "The resistivity times λ is 13.9 × 10⁻¹⁶ Ω m² in the ab plane and 45.4 along c, with a harmonic mean of 18.1."]}, "run_times": {"this_property": ["r²SCAN+rVV10 single point with band energies, 2 runs (4 atoms, 392 k-points): 17 s (bands at 66 k-points) and 26 s (bands at 169 k-points) on 4 vCPUs (AMD EPYC).", "r²SCAN+rVV10 single point with band energies, 3 runs (4 atoms, 392 k-points): from 10 s (bands at 320 k-points) to 11 s (bands at 438 k-points) on 16 vCPUs (AMD EPYC), summing to 31 s.", "BoltzTraP2, band interpolation and Boltzmann transport, 3 runs (4 atoms, 3 bands): from 4 s (66 irreducible k-points) to 5 s (438 irreducible k-points) on 4 vCPUs (AMD EPYC), summing to 14 s.", "Together these used 12 vCPU-minutes."]}}